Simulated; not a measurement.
{"material": "amorphous Hf₇₆Ta₁₇Zr₇ oxide", "nominal_atomic_percent": {"Hf": 24.64, "O": 67.59, "Ta": 5.51, "Zr": 2.27}, "how_its_cells_were_made": "The learned potential PET-MAD-S 1.6 cooled 6 melts of about 101 atoms (starting temperature 4100 to 4500 K) at 90 to 99 K/ps, with its pressure corrected to DFT's, to 45% of their starting temperature, and then to 300 K in a few ps. VASP, in r²SCAN+rVV10 without spin, then relaxed each glass's atoms and volume at 0 K. Springs kept the hot anions from pairing. So fast a quench leaves more disorder than a real glass has, and the composition may really crystallise or unmix.", "cell": "Number 5 of 6. One cell's values scatter about the glass's.", "atoms_in_the_cell": {"Hf": 25, "O": 69, "Ta": 6, "Zr": 2}, "structure": {"method": "A learned potential's quench, last relaxed in r²SCAN+rVV10 by our DFT code.", "cubic_cell_side_angstrom": 10.934, "positions_angstrom": {"Hf": [[9.36, 4.91, 6.0], [5.58, 0.94, 2.05], [6.1, 4.63, 6.54], [4.11, 5.83, 3.27], [10.6, 8.75, 5.73], [5.67, 6.89, 9.05], [0.47, 7.76, 0.66], [7.04, 6.63, 3.9], [3.18, 5.22, 7.93], [7.63, 1.62, 6.06], [8.58, 6.9, 10.56], [8.32, 3.67, 9.23], [4.56, 10.6, 7.65], [0.36, 10.69, 3.13], [3.37, 2.01, 10.06], [0.9, 10.47, 8.85], [0.62, 3.52, 8.26], [0.36, 6.77, 8.07], [1.49, 4.37, 4.9], [3.15, 7.67, 5.9], [8.33, 0.04, 10.69], [2.5, 5.38, 0.16], [10.26, 5.16, 2.43], [6.25, 8.51, 1.05], [0.08, 1.78, 0.41]], "O": [[4.11, 1.3, 3.59], [10.06, 6.89, 6.45], [4.22, 1.98, 0.98], [3.66, 4.72, 1.64], [10.45, 1.51, 4.02], [8.01, 10.22, 8.84], [2.37, 7.19, 7.72], [10.68, 5.37, 4.45], [1.38, 5.03, 6.93], [3.47, 3.79, 3.95], [8.53, 4.93, 10.64], [9.81, 3.27, 1.77], [1.27, 1.28, 2.01], [5.62, 6.91, 2.38], [0.95, 5.88, 1.36], [4.25, 9.8, 1.67], [4.03, 5.73, 9.71], [4.92, 8.52, 10.31], [2.8, 5.94, 4.88], [4.79, 6.31, 7.12], [1.94, 2.36, 5.26], [9.88, 4.88, 8.05], [7.89, 1.91, 10.04], [7.7, 7.5, 8.52], [3.74, 1.07, 6.53], [7.59, 5.79, 5.82], [2.68, 3.3, 8.69], [0.61, 10.58, 5.39], [5.9, 10.37, 3.59], [9.51, 0.73, 1.61], [1.23, 9.11, 10.25], [1.11, 3.92, 2.97], [6.5, 4.94, 8.56], [6.52, 0.05, 6.77], [1.92, 0.76, 10.37], [6.84, 8.29, 5.27], [8.1, 8.87, 0.19], [5.55, 5.37, 4.51], [2.62, 7.46, 0.51], [9.45, 1.16, 6.69], [8.0, 0.67, 4.27], [9.66, 6.9, 1.34], [5.94, 2.69, 5.47], [7.55, 8.45, 2.8], [4.74, 0.91, 9.2], [10.79, 3.36, 6.19], [4.07, 3.92, 6.57], [2.93, 9.94, 8.65], [9.7, 9.43, 3.92], [6.57, 6.8, 10.89], [1.41, 8.08, 5.23], [1.9, 3.27, 0.36], [8.58, 3.23, 4.58], [2.28, 10.33, 3.53], [0.17, 8.97, 7.69], [10.4, 7.3, 9.77], [1.35, 5.33, 9.35], [5.55, 8.76, 7.86], [6.58, 10.69, 0.83], [3.8, 7.91, 3.78], [7.04, 2.21, 2.33], [10.39, 2.97, 9.76], [10.34, 0.24, 10.13], [8.41, 5.54, 3.14], [8.69, 9.55, 6.14], [3.98, 9.55, 5.72], [0.92, 1.39, 7.76], [0.49, 9.26, 1.84], [7.84, 3.4, 7.11]], "Ta": [[0.21, 1.41, 5.91], [7.75, 9.64, 4.26], [3.98, 9.77, 3.76], [8.81, 2.19, 3.04], [4.03, 2.38, 5.29], [7.42, 9.12, 7.52]], "Zr": [[2.66, 2.79, 2.29], [3.19, 9.31, 10.8]]}}, "density": {"method": "The volume that VASP's r²SCAN+rVV10 gave after the learned potential's quench.", "known_error": "It was 4% from the measured density (root mean square) in 45 oxide glasses and dense films.", "g_per_cm3": 8.68}, "thermal_conductivity": {"method": "Calculated by the harmonic theory of Allen and Feldman, in r²SCAN+rVV10 without spin, by our plane-wave PAW DFT code. That relaxed the cell's atoms again at its volume, to 0.003 eV/Å, and found its force constants by perturbation theory, at 500 eV and Γ. They were interpolated to 4×4×4 wavevectors, with the long-ranged forces of the Born charges. A mode's diffusivity sums its couplings to the others by the heat flux, and we gave that sum's delta function a Gaussian's standard deviation of 1.1 meV, which is four spacings of the lower half of the modes. The modes have Bose–Einstein statistics, and the structure is frozen at every temperature. Anharmonicity, the long free paths of sound waves, any electrons' heat and a film's interfaces are left out.", "known_error": "It usually reads low, and it failed its check on films. For about 55 bulk oxide glasses at room temperature, it gave a median 0.8 of the measured value, and 0.65 to 1.1 for eight in ten. About a quarter of those were measured as diffusivities, which we multiplied by our own heat capacities. For 19 oxide and nitride films the median was 0.8 too, but that range was 0.5 to 1.6, and it predicted the changes between one laboratory's films no better than assuming none. In–Zn and In–Ga–Zn oxides read 0.45 to 0.75, and no oxide of Hf or Zr could be checked. Other temperatures are nearly unchecked, and the cold values can be much lower still, as Si₃N₄'s was at 100 K.", "at_300_k_w_per_m_k": 0.814, "along_x_y_and_z_at_300_k_w_per_m_k": [0.832, 0.839, 0.771], "by_temperature_w_per_m_k": {"100 K": 0.405, "150 K": 0.554, "200 K": 0.668, "250 K": 0.752, "300 K": 0.814, "400 K": 0.892, "500 K": 0.936, "600 K": 0.963}}, "dielectric_response": {"method": "Perturbation theory in r²SCAN+rVV10 by our DFT code, on a shifted 2×2×2 mesh, with the ions' part from the harmonic modes at Γ. One soft mode can dominate that part in a cell.", "known_error": "These weren't themselves checked against measurements. In 356 oxide cells both constants were a median 2% above those of a method in VASP, whose static constant erred by about 25% against measured oxides. That one was 1.6 to 1.8 times too high for five of nine films with much La or Zr, and only 0.4 to 0.6 of the four highest measured constants, those of Nb₂O₅, SrTa₂O₆, LaLuO₃ and a bismuth borate.", "electronic_dielectric_constant": 4.33, "static_dielectric_constant": 19.7, "mean_born_charges_e": {"Hf": 5.06, "O": -2.5, "Ta": 6.02, "Zr": 4.99}}, "run_times": ["r²SCAN+rVV10 relaxation, perturbation theory with a field and Allen–Feldman sums in our DFT code (102 atoms): 892 s on 16 vCPUs (AMD EPYC)."]}